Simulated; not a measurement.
{"formula": "VMoRhPt", "space_group": "Pmmm", "property": "Bader charges", "method": {"name": "r²SCAN, with Bader's analysis of the density", "program": "our DFT code", "known_error": "In our tests on over 100 crystals, our DFT code's and VASP's mean charges of an element differed by 0.01 e in the median, and by about 0.3 e at most, in perchlorates, where our DFT code's match a calculation with all the electrons."}, "notes": ["A Bader charge is not an oxidation state: in a salt it's usually smaller, and in an alloy it also counts how the atoms share the space.", "Our own script averages the atoms' charges, and gives any maximum of the density on a bond between two like atoms of a non-metal or metalloid to those atoms.", "Electrons between the atoms, as in an electride, count as an atom's unless the density has a maximum there.", "The values leave out spin–orbit coupling."], "structure": {"cell": {"a": 3.793, "b": 3.848, "c": 3.903}, "sites": [["V", "1a", 0, 0, 0], ["Mo", "1f", 0.5, 0.5, 0], ["Rh", "1g", 0, 0.5, 0.5], ["Pt", "1d", 0.5, 0, 0.5]], "relaxed_in": "r²SCAN", "starting_structure": "a calculated one from the Alexandria database"}, "values": {"mean_charges_e": {"V": 1.13, "Mo": 0.65, "Rh": -0.62, "Pt": -1.16}, "mean_basin_volumes_Å3": {"V": 9.5, "Mo": 13.7, "Rh": 15.6, "Pt": 18.2}}, "ground_state": {"method": "r²SCAN", "program": "our DFT code", "energy_above_hull_meV_per_atom": 31, "magnetic_order": "none"}, "run_times": {"this_property": ["Our DFT code, r²SCAN single point with Bader charges (4 atoms, 3,744 k-points): 35 s on 4 vCPUs (AMD EPYC)."]}}